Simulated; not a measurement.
{"material": "amorphous SiO₂/largely crystalline HfO₂ with an oxide layer of 50% Sc and 50% Tc", "family": "dipole layers between amorphous silica and largely crystalline hafnia", "design": {"dopant": "Sc", "codopant": "Tc", "share": 50}, "added_cations_1e14_per_cm2": {"Sc": 3.63, "Tc": 3.63}, "method": "Learned potentials made this structure. NEP89 quenched the two films, and PET-MAD relaxed them, and then, with every mass set to 25 u, melted the middle of the stack at 5000 K, held it at 3200 K for 4.5 ps, cooled it to 1400 K in 9 ps and then to 100 K, and relaxed it. r²SCAN at 500 eV (PAW, Γ point, dipole correction) then relaxed it for up to 12 steps, towards 0.12 eV/Å. Atoms tagged 0 stayed where the potentials put them, and those tagged 2 moved as one body. The undoped stacks' and crystalline oxides' values were calculated beforehand in the DFT code, with the same PAW files. A threshold shift is the vacuum step of a blank, which is the same stack with a layer of HfO₂, less this stack's. In trials with Tc alone, no chain of bonds joined the silica to the hafnia in 8 of 11 cells. The shift of such a cell is that of two separate faces with the oxide between them, and not of a bonded gate stack.", "check_against_measurements": "This method missed its check: for six elements, differences between mean shifts were 0.32 V off, where 0.25 was allowed and predicting no change gives 0.44. That supports a large change's direction, and not its size. The other quantities are unchecked. Measured with Sc alone, in other stacks: −0.05 V for a whole film of its oxide, with fixed charge taken out (Adachi et al., ECS Transactions 11(4), 157, 2007). No measured shift was compared for Tc.", "limits": "There is no silicon channel, gate metal or fixed charge, and the layer was put at the interface by hand. The potentials have no explicit long-range electrostatics. PET-MAD's energies favour large dipoles more than r²SCAN's do, so it probably exaggerates differences between layers. The slab's free faces can set its gap. The melt's height is fixed by an assumed volume for each oxide, which the added thickness mostly repeats.", "note": "This is one small glass. Its step scatters from glass to glass by 0.6 to 1.2 V, depending on the layer, so only the mean of many is a prediction. A state's shares are as the DFT code divides it among the atoms, and another division would give other shares.", "zero_of_the_shifts": "The blank only adds HfO₂ to HfO₂, which should shift nothing, yet its vacuum step lies 0.26 ± 0.05 V from that of the stack with no layer, for an unknown cause. So the zero of these shifts is unsure by about that much, and those from the blank were mostly more negative than the measured ones. This layer's mean shift is negative from the blank and positive from the stack with no layer, so the calculation doesn't show which way it moves a threshold.", "threshold_shift_of_all_cells_V": {"mean": -0.241, "standard_error": 0.084, "cells": 105, "mean_from_the_stack_with_no_layer": 0.039}, "left_out_of_the_mean_because": "the gap was under 0.2 eV", "r2SCAN": {"vacuum_step_hafnia_less_silica_eV": 0.141, "slab_gap_eV": 0.051, "highest_filled_state_shares": {"O": 0.95, "Si": 0.0, "Hf": 0.04, "Tc": 0.0, "Sc": 0.0}, "lowest_empty_state_shares": {"O": 0.52, "Si": 0.0, "Hf": 0.01, "Tc": 0.47, "Sc": 0.0}, "threshold_shift_V": -1.817, "largest_force_left_eV_per_angstrom": 0.107, "dopants": {"Sc": {"effective_coordination_number": 4.37, "oxygen_bond_angstrom": 2.041, "share_of_its_oxygens_on_Si": 0.2, "share_of_its_oxygens_on_Hf": 0.73}, "Tc": {"effective_coordination_number": 4.03, "oxygen_bond_angstrom": 1.73, "share_of_its_oxygens_on_Si": 0.06, "share_of_its_oxygens_on_Hf": 0.53}}, "Si_O_Si_bridges": 46, "oxygens_on_one_Si": 4, "O_O_bonds": 0}, "structure_from_the_learned_potentials": {"cell_angstrom": [10.5, 10.5, 31.0], "elements": "O O O O Si O O Si Si Si O O Si O O O O Si Si O O O O O Si Si O Si O O O O O Si Si Si O Si Si Si Si O O O O O O Si O O O O O O O O O O Si Si Si O O Si O O Si O O O Si O O O Hf O O Hf O O O Hf O O Hf O Hf Hf O O O O Hf Hf Hf O O O Hf Hf O O O O O O O Hf Hf Hf Hf O O Hf Hf O O O O Hf O O Hf Hf O Hf O Hf O O O Hf O O O O O O Hf O O O O O O O Tc Sc O O O Tc Sc O Tc Tc O O O O O O O Sc O O Sc O O O O O", "tags": "0100101111100111011011101001101010000000011100100110101000010000011011102121121212222122211211122112222222111111122211111211211212121212222212111111111111111111111111111111", "positions_angstrom": [[6.782, 2.084, 7.704], [8.228, 8.153, 11.129], [2.41, 1.189, 8.501], [6.141, 0.869, 5.464], [0.667, 8.025, 12.127], [6.708, 7.78, 6.733], [5.319, 7.627, 12.104], [0.336, 0.776, 11.555], [0.064, 5.576, 10.06], [5.743, 8.84, 13.09], [2.762, 3.573, 12.352], [4.824, 8.987, 5.585], [7.979, 6.825, 7.151], [4.987, 2.205, 12.153], [4.232, 6.184, 10.193], [0.603, 7.057, 10.743], [10.348, 5.186, 8.386], [2.66, 0.308, 9.831], [8.122, 6.996, 9.972], [9.706, 1.882, 8.107], [1.772, 1.066, 10.903], [7.309, 8.595, 13.608], [8.989, 5.716, 10.418], [5.014, 4.557, 7.901], [5.303, 0.863, 11.305], [10.426, 5.354, 6.771], [1.465, 5.712, 6.319], [1.109, 3.628, 12.408], [2.194, 9.303, 9.495], [2.702, 5.34, 8.596], [0.666, 4.371, 10.978], [10.083, 3.88, 6.214], [0.336, 2.129, 12.512], [9.359, 0.531, 8.941], [7.016, 2.098, 6.091], [4.957, 0.007, 6.192], [5.346, 5.989, 5.643], [6.513, 0.741, 8.561], [1.21, 9.049, 8.224], [5.143, 7.518, 6.252], [9.977, 2.309, 6.56], [6.628, 6.417, 10.126], [0.385, 9.676, 11.987], [0.786, 4.444, 13.748], [9.336, 6.486, 6.275], [7.905, 10.429, 8.58], [4.096, 0.19, 10.497], [2.366, 6.455, 7.47], [0.948, 1.643, 6.225], [5.797, 10.267, 12.371], [6.324, 1.184, 10.103], [7.331, 5.355, 7.34], [1.986, 7.758, 12.98], [8.602, 1.874, 5.751], [4.134, 3.568, 10.117], [1.222, 7.476, 8.015], [6.362, 3.542, 5.691], [3.753, 7.246, 7.115], [2.174, 0.802, 6.905], [5.446, 6.292, 11.227], [5.979, 4.816, 6.621], [10.334, 9.829, 8.5], [5.356, 10.391, 7.79], [4.13, 4.898, 9.217], [1.809, 9.721, 6.877], [8.87, 4.573, 14.576], [4.243, 3.584, 11.746], [3.577, 0.885, 6.085], [9.586, 0.878, 10.51], [5.309, 4.855, 12.065], [8.316, 7.692, 12.693], [8.545, 7.534, 8.47], [7.632, 5.582, 23.709], [8.921, 2.924, 19.402], [2.38, 6.702, 24.006], [8.881, 5.757, 19.46], [1.623, 6.647, 16.017], [9.382, 1.45, 24.007], [7.767, 2.74, 16.51], [7.63, 8.109, 23.517], [6.56, 6.845, 19.444], [4.13, 4.118, 25.106], [4.122, 2.861, 23.523], [5.881, 8.074, 25.469], [2.38, 1.453, 24.007], [2.939, 9.43, 21.543], [5.882, 6.7, 24.001], [4.13, 9.367, 25.104], [2.383, 5.268, 25.536], [5.893, 1.406, 21.722], [1.258, 2.725, 19.292], [0.628, 8.108, 23.52], [7.654, 6.231, 21.093], [4.061, 0.513, 21.385], [5.214, 5.032, 19.585], [5.884, 5.266, 25.529], [0.629, 2.859, 23.525], [8.101, 0.196, 20.022], [7.643, 2.202, 20.8], [5.882, 1.45, 24.006], [9.382, 2.823, 25.477], [2.378, 8.075, 25.475], [5.881, 0.014, 25.532], [2.382, 0.016, 25.534], [4.13, 0.336, 23.714], [7.63, 2.858, 23.522], [6.776, 4.314, 20.738], [0.676, 6.311, 21.046], [0.637, 2.393, 21.258], [10.211, 4.28, 18.733], [4.057, 7.819, 21.342], [2.409, 1.638, 21.849], [4.846, 9.684, 17.632], [0.631, 9.364, 25.104], [7.632, 9.363, 25.103], [9.382, 0.013, 25.534], [6.351, 0.465, 16.085], [9.391, 5.334, 17.046], [5.769, 6.725, 21.849], [2.736, 3.041, 18.036], [6.232, 4.867, 17.866], [7.632, 0.334, 23.715], [5.037, 5.208, 16.021], [7.724, 6.308, 17.754], [9.38, 8.072, 25.472], [2.593, 6.656, 17.835], [2.43, 6.632, 21.863], [7.633, 4.116, 25.102], [5.201, 9.383, 20.518], [9.38, 5.266, 25.531], [1.077, 3.854, 17.06], [0.632, 4.115, 25.109], [0.314, 4.347, 20.923], [5.88, 2.826, 25.474], [7.339, 8.343, 17.538], [0.632, 0.332, 23.714], [0.633, 5.58, 23.716], [2.38, 2.825, 25.479], [9.383, 6.699, 24.002], [4.122, 8.11, 23.52], [9.28, 1.858, 21.88], [4.13, 5.584, 23.715], [6.37, 1.642, 18.641], [2.745, 1.081, 16.909], [9.846, 9.456, 18.238], [8.347, 8.345, 20.445], [9.72, 9.574, 19.903], [6.802, 9.077, 19.414], [2.249, 8.865, 18.087], [9.856, 7.585, 13.095], [4.018, 3.484, 19.51], [6.354, 1.948, 16.939], [5.913, 8.349, 16.122], [7.84, 3.352, 12.42], [7.532, 4.53, 13.553], [3.256, 10.277, 17.98], [6.665, 6.464, 15.868], [3.935, 5.578, 14.468], [0.213, 0.434, 20.367], [6.214, 4.032, 14.562], [7.58, 6.196, 12.802], [9.418, 6.501, 21.956], [4.793, 8.72, 14.384], [0.385, 5.047, 15.599], [3.87, 6.667, 19.566], [3.493, 4.901, 17.426], [3.046, 7.257, 14.574], [3.398, 0.82, 19.385], [4.88, 2.886, 16.562], [0.339, 8.32, 20.455], [4.252, 7.23, 16.579], [1.127, 5.976, 19.039]]}, "structure_after_r2SCAN": {"cell_angstrom": [10.5, 10.5, 31.0], "elements": "O O O O Si O O Si Si Si O O Si O O O O Si Si O O O O O Si Si O Si O O O O O Si Si Si O Si Si Si Si O O O O O O Si O O O O O O O O O O Si Si Si O O Si O O Si O O O Si O O O Hf O O Hf O O O Hf O O Hf O Hf Hf O O O O Hf Hf Hf O O O Hf Hf O O O O O O O Hf Hf Hf Hf O O Hf Hf O O O O Hf O O Hf Hf O Hf O Hf O O O Hf O O O O O O Hf O O O O O O O Tc Sc O O O Tc Sc O Tc Tc O O O O O O O Sc O O Sc O O O O O", "tags": "0100101111100111011011101001101010000000011100100110101000010000011011102121121212222122211211122112222222111111122211111211211212121212222212111111111111111111111111111111", "positions_angstrom": [[6.782, 2.084, 7.704], [8.21, 8.104, 11.14], [2.41, 1.189, 8.501], [6.141, 0.869, 5.464], [0.653, 8.025, 12.097], [6.708, 7.78, 6.733], [5.358, 7.607, 12.047], [0.32, 0.774, 11.549], [0.063, 5.565, 10.04], [5.755, 8.832, 13.019], [2.762, 3.545, 12.336], [4.824, 8.987, 5.585], [7.979, 6.825, 7.151], [4.975, 2.185, 12.149], [4.227, 6.186, 10.185], [0.577, 7.048, 10.719], [10.348, 5.186, 8.386], [2.663, 0.303, 9.829], [8.127, 6.968, 9.961], [9.706, 1.882, 8.107], [1.754, 1.046, 10.891], [7.289, 8.515, 13.613], [8.988, 5.686, 10.411], [5.014, 4.557, 7.901], [5.311, 0.861, 11.291], [10.426, 5.354, 6.771], [1.465, 5.712, 6.319], [1.109, 3.626, 12.336], [2.2, 9.299, 9.488], [2.702, 5.34, 8.596], [0.703, 4.334, 10.886], [10.083, 3.88, 6.214], [0.333, 2.135, 12.492], [9.359, 0.531, 8.941], [7.016, 2.098, 6.091], [4.957, 0.007, 6.192], [5.346, 5.989, 5.643], [6.513, 0.741, 8.561], [1.21, 9.049, 8.224], [5.143, 7.518, 6.252], [9.977, 2.309, 6.56], [6.634, 6.382, 10.081], [0.345, 9.675, 11.975], [0.745, 4.522, 13.6], [9.336, 6.486, 6.275], [7.905, 10.429, 8.58], [4.089, 0.179, 10.514], [2.366, 6.455, 7.47], [0.948, 1.643, 6.225], [5.889, 10.253, 12.303], [6.307, 1.212, 10.084], [7.331, 5.355, 7.34], [2.0, 7.784, 12.9], [8.602, 1.874, 5.751], [4.116, 3.562, 10.106], [1.222, 7.476, 8.015], [6.362, 3.542, 5.691], [3.753, 7.246, 7.115], [2.174, 0.802, 6.905], [5.462, 6.266, 11.188], [5.979, 4.816, 6.621], [10.334, 9.829, 8.5], [5.356, 10.391, 7.79], [4.13, 4.898, 9.217], [1.809, 9.721, 6.877], [8.852, 4.252, 14.448], [4.242, 3.568, 11.731], [3.577, 0.885, 6.085], [9.572, 0.883, 10.506], [5.343, 4.824, 12.013], [8.32, 7.625, 12.697], [8.545, 7.534, 8.47], [7.767, 5.378, 23.455], [9.007, 2.761, 19.208], [2.515, 6.497, 23.751], [8.926, 5.584, 19.247], [1.692, 6.648, 15.867], [9.517, 1.245, 23.753], [7.773, 2.824, 16.515], [7.765, 7.904, 23.263], [6.677, 6.767, 19.267], [4.265, 3.913, 24.851], [4.257, 2.656, 23.268], [6.016, 7.869, 25.214], [2.515, 1.248, 23.753], [3.035, 9.295, 21.296], [6.017, 6.495, 23.746], [4.264, 9.162, 24.849], [2.518, 5.063, 25.281], [6.033, 1.235, 21.492], [1.371, 2.597, 19.058], [0.762, 7.903, 23.265], [7.803, 6.151, 20.896], [4.186, 0.365, 21.18], [5.333, 4.97, 19.559], [6.018, 5.061, 25.275], [0.763, 2.654, 23.27], [8.279, 0.035, 19.821], [7.76, 2.128, 20.685], [6.016, 1.246, 23.751], [9.516, 2.618, 25.223], [2.513, 7.87, 25.221], [6.015, -0.19, 25.278], [2.516, -0.188, 25.279], [4.265, 0.131, 23.459], [7.765, 2.654, 23.267], [6.934, 4.158, 20.57], [0.821, 6.162, 20.837], [0.764, 2.246, 21.031], [10.269, 4.126, 18.548], [4.158, 7.694, 21.113], [2.548, 1.488, 21.585], [4.765, 9.72, 17.155], [0.765, 9.159, 24.85], [7.766, 9.158, 24.848], [9.516, -0.192, 25.28], [6.604, 0.454, 15.925], [9.442, 5.285, 16.838], [5.813, 6.449, 21.559], [2.813, 2.996, 17.806], [6.203, 4.826, 17.732], [7.766, 0.129, 23.461], [5.069, 5.124, 15.862], [7.759, 6.189, 17.578], [9.515, 7.867, 25.217], [2.684, 6.577, 17.676], [2.594, 6.446, 21.614], [7.767, 3.912, 24.848], [5.303, 9.254, 20.258], [9.515, 5.061, 25.277], [1.099, 3.741, 16.846], [0.766, 3.91, 24.854], [0.411, 4.2, 20.689], [6.015, 2.621, 25.219], [7.365, 8.246, 17.339], [0.766, 0.127, 23.46], [0.768, 5.376, 23.461], [2.514, 2.62, 25.225], [9.518, 6.495, 23.748], [4.257, 7.906, 23.265], [9.434, 1.67, 21.65], [4.265, 5.38, 23.46], [6.474, 1.471, 18.539], [2.565, 0.94, 16.686], [9.951, 9.294, 18.017], [8.49, 8.186, 20.261], [9.869, 9.437, 19.686], [6.966, 8.964, 19.252], [2.33, 8.812, 17.924], [9.863, 7.569, 13.088], [4.059, 3.511, 19.283], [6.446, 1.868, 16.862], [6.032, 8.198, 15.888], [7.752, 3.288, 12.238], [7.516, 4.394, 13.455], [3.258, 10.253, 17.728], [6.746, 6.315, 15.648], [4.007, 5.562, 14.299], [0.399, 0.28, 20.103], [6.188, 3.853, 14.437], [7.633, 6.108, 12.807], [9.569, 6.337, 21.719], [4.771, 8.744, 14.279], [0.442, 5.047, 15.498], [3.979, 6.598, 19.32], [3.447, 4.817, 17.103], [3.097, 7.234, 14.461], [3.566, 0.728, 19.124], [4.873, 2.67, 16.524], [0.479, 8.15, 20.199], [4.357, 7.139, 16.416], [1.229, 5.838, 18.823]]}, "run_times": ["melt and quench of 2 cells with the learned potential PET-MAD, 64 runs (172 atoms): 2,296 to 7,483 s each on 4 vCPUs (AMD EPYC, Intel Xeon).", "r²SCAN relaxation, 128 runs (172 atoms): 174 to 1,281 s each on 16 vCPUs (AMD EPYC, Intel Xeon).", "HSE06 single point, 4 runs (172 atoms): 741 to 2,002 s each on 16 vCPUs (AMD EPYC, Intel Xeon)."]}